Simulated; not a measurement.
{"film": "amorphous In–Ga oxide (In:Ga = 2:1)", "defect": "an oxygen vacancy", "method": "Plane-wave PAW DFT in VASP 6.6.1, with the potentials In_d, Ga_d_GW, Zn, O and H, at 450 eV, in a periodic amorphous cell of about 72 metal atoms, made self-consistent at the one k-point (¼, ¼, ¼). Each run begins with a rough one in PBEsol, which in a charged cell gives a BRMIX warning, as it starts from neutral atoms. Every run is a single point at a structure that r²SCAN relaxed in our DFT code, in a cell that a learned potential had quenched. A defect's structure is a minimum from a search about one site. It needn't be the lowest there, nor its charge the stable one. The cell has one defect for about 100 O, and a uniform background cancels any charge. Its O are matched to the perfect film's by the least movement, which also names any vacant site, and a distance from the defect is from the nearest of that site and its H. r²SCAN and LAK are meta-GGAs, and HSE06 is a screened hybrid. A shift is a core electron's binding energy, as XPS sees it, less its element's mean in the perfect cell. An initial-state shift has no hole, and is that of the depth of r²SCAN's 1s level, for the metals too. A shift with the hole comes from the cost in total energy of taking an electron from one atom's O 1s, In 3d, Ga 2p or Zn 2p shell and out of the cell, while the valence electrons relax, without spin, and the atoms and the other core electrons are held. That cost less the 1s level's depth is set against its mean over eight O, or two atoms of that metal, drawn at random from the perfect cell, and the difference is added to the initial-state shift. A defect's cell is aligned with the perfect one on the levels of the half of the atoms that lie furthest from the defect. The atoms described are any hydroxyl's O, the nearest metal to any H on metal and, where electrons are trapped, the nearby metal or pair of metals whose spheres gain most s electrons in r²SCAN. Beside an H, those must also match the metals that hold the electrons in our DFT code. If that leaves no O or no metal, the most changed one is added, which is that within 4 Å whose 1s level the defect moves most, up or down. In, Ga and Zn count as bonded to O within 2.65, 2.35 and 2.5 Å, and to H within 2.45, 2.2 and 2.25, and H to O within 1.3.", "film's_making": "The film is modelled by 8 cubic, periodic and stoichiometric cells of 180 atoms, with no surface and no hydrogen of their own. A learned potential cooled each from a melt, at 10 K/ps from 1,900 to 700 K, at no pressure. r²SCAN relaxed the cells to zero pressure, though a cube keeps a shear stress of about 1 GPa, and aged them: it put a vacancy (neutral, and +2) or a proton at each O, or a hydride beside each metal atom, relaxed, undid that and relaxed again, and kept any form that was over 0.04 eV lower with no O–O or metal–metal bond. A wider search can still find lower ones. A sputtered or ALD film isn't made so, and its structure may differ.", "known_errors": "An initial-state shift can have the wrong sign beside a defect: in our first 450 or so defects, r²SCAN's hole added 0.4 to 1.0 eV at a hydroxyl, and took 0.3 to 1.0 eV from a metal with trapped electrons, 0.2 ± 0.1 from a hydride's metal and 0.1 ± 0.2 from an O beside a vacancy. Beside a charged defect that was alone, with no free carriers, the shifts would be roughly 0.2 eV higher for each positive charge and lower for each negative one, which can be 100% of them, and that isn't added. The few drawn atoms leave the zero of the shifts with a hole unsure by about 0.04 eV, or 8% of a shift of 0.5 eV. In five defects' cells, a cutoff of 600 eV or four k-points moved r²SCAN's shifts by at most 0.01 eV, or 2% of their mean size. Between gases, such shifts were within about 5% of those of PySCF with all electrons, though each metal had only two or three gases. No larger cell was tried, and no second code has repeated a film.", "lab_check": "Against hydroxyls' measured O 1s shifts in eight crystalline hydroxides and oxyhydroxides, r²SCAN's were 14% (0.16 eV) off on average, mostly too small, which passes our bar of 25%. LAK's and HSE06's were 12% off. In amorphous InGaZnO₄, ZnGa₂O₄ and ZnAl₂O₄, seven separations of O 1s from a metal's line, less the same in that metal's own oxide, were 92% (0.23 eV) off in r²SCAN, which misses that bar, though the sources themselves scatter by 0.1 to 0.3 eV. The shifts of metal–metal bonds in GaSe and InSe had the right sign and were 33% too small, but are too few for a test. No shift at a vacancy or a hydride was checked.", "series": "XPS shifts: oxygen vacancies in amorphous In–Ga oxide (In:Ga = 2:1)", "cell": {"name": "cell 2, site 101", "atoms_with_no_defect": "In48 Ga24 O108", "side_Å": 13.15, "film's_density_g/cm³": 6.44}, "charge": "0", "metals_about_the_vacant_site_in_the_perfect_film": "In2Ga", "atoms_within_4_Å_of_the_defect_or_described_below,_by_their_numbers_in_this_cell,_xyz_in_Å": "the vacant site: 0.00 0.00 0.00; In 35: -0.48 0.63 1.28; In 6: 1.14 -1.41 0.00; Ga 69: -1.33 -0.02 -1.40; O 111: -1.64 1.45 -0.31; O 162: -0.06 -1.38 -1.89; O 145: -2.37 -0.45 1.34; O 151: -0.89 1.03 -2.83; O 120: 0.39 2.80 1.42; O 178: 2.80 -0.94 1.27; O 91: 2.29 0.27 -2.29; O 173: 2.72 1.81 0.25; O 108: -2.68 -1.20 -1.69; O 77: -0.17 0.75 3.32; Ga 64: 2.38 1.97 -1.56; O 155: 0.48 -3.39 0.56; In 40: -1.09 3.03 -1.50; O 174: 0.99 3.04 -2.01; O 87: 2.60 -2.58 -1.22; In 44: 0.93 0.02 -3.87; O 88: -2.23 -3.12 1.07", "about_this_form": ["In r²SCAN this form's highest filled level lies 0.3 to 0.7 eV under the conduction edge. "], "atoms": [{"line": "O 1s of atom 162", "is": "the most changed O within 4 Å", "neighbours_(and_how_many_O_each_metal_has)": "Ga at 1.92 Å (4 O), Ga at 1.93 Å (6 O), In at 2.23 Å (4 O), In at 2.62 Å (7 O)", "from_the_defect_Å": 2.34, "in_the_perfect_film": "Ga at 1.91 Å (6 O), Ga at 1.93 Å (5 O), In at 2.16 Å (5 O)", "moved_from_there_Å": 0.79, "initial-state_shift_in_r²SCAN_eV": -0.11, "of_which_the_change_from_the_perfect_film_eV": 0.46, "shift_with_the_hole_eV": {"r²SCAN": -0.26, "LAK": -0.31, "HSE06": -0.3}}, {"line": "In 3d of atom 6", "is": "a metal with a share of the trapped electrons", "neighbours": "O at 2.14, 2.16, 2.23 and 2.24 Å; nearest metal In at 2.90 Å", "from_the_defect_Å": 1.81, "in_the_perfect_film": "O at 2.03, 2.10, 2.14, 2.16 and 2.16 Å; nearest metal Ga at 3.11 Å", "moved_from_there_Å": 0.26, "s_electrons_gained_in_r²SCAN": 0.11, "initial-state_shift_in_r²SCAN_eV": 0.18, "of_which_the_change_from_the_perfect_film_eV": 0.5, "shift_with_the_hole_eV": {"r²SCAN": -0.37, "LAK": -0.39, "HSE06": -0.41}}, {"line": "In 3d of atom 35", "is": "a metal with a share of the trapped electrons", "neighbours": "O at 2.07, 2.13, 2.17 and 2.34 Å; nearest metal Ga at 2.88 Å", "from_the_defect_Å": 1.51, "in_the_perfect_film": "O at 2.08, 2.11, 2.14, 2.17, 2.18 and 2.30 Å; nearest metal Ga at 2.85 Å", "moved_from_there_Å": 0.77, "s_electrons_gained_in_r²SCAN": 0.11, "initial-state_shift_in_r²SCAN_eV": -0.1, "of_which_the_change_from_the_perfect_film_eV": 0.48, "shift_with_the_hole_eV": {"r²SCAN": -0.66, "LAK": -0.72, "HSE06": -0.71}}], "other_atoms_within_4_Å": {"columns": "the atom (and its neighbours), its distance from the defect in Å, its initial-state shift in r²SCAN, and the change in that from the perfect film, in eV", "rows": ["Ga 69 (4 O) 1.93 -0.02 0.32", "O 111 (In2Ga) 2.21 -0.10 0.04", "O 145 (In2Ga) 2.76 -0.85 -0.22", "O 151 (In2Ga2) 3.14 -0.47 0.04", "O 120 (In3Ga) 3.16 0.15 0.05", "O 178 (In2Ga) 3.21 -0.48 -0.12", "O 91 (In2Ga) 3.26 0.32 0.01", "O 173 (InGa2) 3.28 0.05 -0.02", "O 108 (In2Ga2) 3.39 0.04 -0.29", "O 77 (In4) 3.41 -0.18 0.04", "Ga 64 (4 O) 3.46 -0.18 -0.02", "O 155 (In2Ga) 3.47 0.06 -0.01", "In 40 (6 O) 3.55 -0.40 -0.11", "O 174 (In2Ga) 3.78 -0.23 -0.09", "O 87 (In3Ga) 3.86 0.82 0.37", "In 44 (7 O, was 6 O) 3.98 0.10 0.08", "O 88 (InGa3) 3.98 -0.14 0.00"]}, "initial-state_shifts_in_r²SCAN_of_the_cell's_107_O": {"mean_change_from_the_perfect_film_of_the_14_within_4_Å_eV": 0.02, "greatest_eV": {"here": 0.82, "at_the_same_sites_in_the_perfect_film": 0.73}, "number_over_+0.8_eV": {"here": 1, "at_the_same_sites_in_the_perfect_film": 0}}, "mean_seconds_for_one_hole_on_16_vCPUs,_with_the_last_two_starting_from_r²SCAN's_orbitals": {"the start in PBEsol": 252, "r²SCAN": 380, "LAK": 523, "HSE06": 2358}, "run_times": ["r²SCAN ground state, with core levels and field gradients, in VASP, 2 runs (179 to 180 atoms): 679 to 943 s each on 16 vCPUs (AMD EPYC, Intel Xeon).", "single points with a core hole in r²SCAN, then LAK, then HSE06, in VASP, 3 runs (179 atoms): 2,851 to 3,854 s each on 16 vCPUs (AMD EPYC, Intel Xeon).", "LAK ground state, with core levels and field gradients, in VASP (179 atoms): 865 s on 16 vCPUs (AMD EPYC).", "HSE06 ground state, with core levels and field gradients, in VASP (179 atoms): 2,884 s on 16 vCPUs (Intel Xeon)."]}